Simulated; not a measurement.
{"formula": "InSbS3", "space_group": "Pnma", "property": "point defect", "of": {"defect": "Sb on In's site"}, "method": {"name": "HSE06 supercell at one k-point, with the atoms relaxed from where r²SCAN+rVV10 left them after a search in PBEsol, and corrected for its size, with r²SCAN+rVV10's changes of energy in a larger supercell of 120 atoms", "program": "VASP 6.6.1, with our DFT code for the band gap and the permittivities, and pydefect 0.10.1 for the correction", "known_error": "This sort of defect wasn't checked systematically, but donors' levels deeper than 0.1 eV were 0.3 eV from measured ones on average, and anion vacancies' 0.5 eV; those tests had no larger supercell and no relaxation in the hybrid."}, "notes": ["Charges from +2 to 0 were calculated, in a supercell of 60 atoms whose images lie 10.1 Å apart. There, at one mean-value k-point, away from Γ, VASP relaxed 15 defect structures with PBEsol, and then, with r²SCAN+rVV10, the best at each charge that the defect held. A relaxation stops, often at its first step in the second functional, once it is predicted to gain under 4 meV more in the first or 8 meV in the second, and that gain is counted. One that runs out of steps may have up to 50 meV left. The size correction (after Kumagai and Oba) uses a static permittivity of 16 to 37 by axis.", "Only the nearest neighbours are listed, so longer bonds may be left out.", "The remaining notes are on the crystal's structure and ground state.", "The gap in r²SCAN+rVV10 is typically 20 to 30% too narrow, by our tests."], "caution": "Some of these results are doubtful; see the notes after them.", "structure": {"cell": {"a": 9.325, "b": 3.824, "c": 13.277}, "sites": [["In", "4c", 0.1526, 0.25, 0.0438], ["Sb", "4c", 0.0268, 0.25, 0.6505], ["S", "4c", 0.001, 0.25, 0.8833], ["S", "4c", 0.1587, 0.25, 0.484], ["S", "4c", 0.3094, 0.25, 0.2082]], "relaxed_in": "r²SCAN+rVV10", "starting_structure": "a calculated one from the Materials Project"}, "values": {"host_band_gap_eV": 2.15, "stable_charges": [2, 0], "further_charges_may_be_stable": true, "transition_levels": [{"charges": "+2/0", "above_valence_band_eV": 0.93, "below_conduction_band_eV": 1.22}]}, "ground_state": {"method": "r²SCAN+rVV10", "program": "our DFT code", "energy_above_hull_meV_per_atom": 0, "magnetic_order": "none"}, "notes_on_the_results": {"notes": ["VASP then relaxed the perfect cell and three of the defect's structures in HSE06, on the same lattice but without dispersion forces. The perfect cell's atoms moved by up to 0.05 Å, which gained 0.19 eV, and the defect's structures were given the same moves beforehand. The valence-band top is the perfect cell's highest level, moved by r²SCAN's step from its k-point to the true top. The gap of 2.15 eV is HSE06's by our DFT code on r²SCAN's structure, plus the 0.01 eV by which relaxing widened it at the cell's k-point. These values leave out spin–orbit coupling, which narrows the ground state's gap by 0.03 eV.", "With r²SCAN+rVV10, VASP also relaxed the states that are stable or nearly so in a larger supercell, of 120 atoms whose images lie 14.8 Å apart, and corrected them likewise. That changed their energies by −0.06 eV at +2, +0.02 eV at +1 and +0.01 eV at 0. HSE06 wasn't run in that cell, and its energies at those charges are given the same changes.", "As the Fermi level rises through the gap, the defect's charge goes from +2 to 0. (+2/0) lies 0.93 eV above the valence-band top and 1.22 eV below the conduction-band bottom. It takes more than one electron at once, but there the charge +1 lies 0.02 eV higher, so near that a negative U isn't shown. No negative state was found to be stable in the gap.", "Counting from the valence-band top, the study from r²SCAN+rVV10's energies, in HSE06's gap of 2.14 eV on r²SCAN's structure, has (+2/+1) at 0.95 eV; (+1/0) at 0.95 eV.", "At a charge of +2, it has 6 S at 2.45 to 2.60 Å, where In had 6 S at 2.54 to 2.73 Å. At a charge of 0, it has 6 S at 2.55 to 2.90 Å, where In had 6 S at 2.54 to 2.73 Å.", "The defect's own relaxation in HSE06 gained 0.03 eV at +2, 0.01 eV at +1 and 0.02 eV at 0.", "The following capture's numbers are only for information, and aren't settled, since one of its two states isn't counted as stable. At a charge of +2 the defect can capture an electron from the conduction-band bottom, which frees 1.20 eV. The atoms then move, by 2.7 amu^½ Å in mass-weighted distance, and give 0.54 eV to phonons, so the emission peaks at 0.66 eV. Of that relaxation, 0.14 eV is the correction for the cell's size, mostly for the ions' polarisation beyond it. The motion and its forces are only those within the cell. By the forces that set off that motion, the phonons' mean energy is 34 meV, and so the Huang–Rhys factor is 16. That makes the band 0.32 eV wide at half its height in the cold, and 0.42 eV at 300 K. The two states' parabolas cross 0.20 eV up, which is the classical barrier to capture without light. Any error in HSE06's gap passes into these energies. This capture is at the level (+2/+1), 0.94 eV above the valence-band top and 1.20 eV below the conduction-band bottom. That isn't among the levels above, since the state at a charge of +1 misses being stable by 0.02 eV where it comes nearest. In that state, with one unpaired electron and 73% of the atoms' spin on one Sb and four S, it has 6 S at 2.51 to 2.76 Å, where In had 6 S at 2.54 to 2.73 Å.", "No run was made at a negative charge, since the search stops where PBEsol shows no level of the defect's own for more electrons, so such a state isn't ruled out.", "The remaining notes are on the crystal's structure and ground state.", "Learned potentials relaxed some other structures of this formula and put them higher, and DFT didn't calculate them, so one may still be lower."]}, "run_times": {"this_property": ["Our DFT code, r²SCAN single point, 2 runs (20 atoms): 11 s (20 k-points) and 27 s (84 k-points) on 4 vCPUs (AMD EPYC).", "Our DFT code, r²SCAN single point with band energies, 2 runs (20 atoms, 20 k-points): 8 s (bands at 24 k-points) and 14 s (bands at 67 k-points) on 16 vCPUs (AMD EPYC).", "Our DFT code, r²SCAN single point with band energies (20 atoms, 48 k-points, bands at 4 k-points): 20 s on 4 vCPUs (AMD EPYC).", "Our DFT code, HSE06 single point with band energies (20 atoms, 24 k-points, bands at 7 k-points): 4.7 min on 16 vCPUs (AMD EPYC).", "Our DFT code, r²SCAN DFPT Γ-point phonons, permittivity and Born charges with their ground state (20 atoms, 36 k-points, further k-points of its own for the field's response): 95 s on 16 vCPUs (AMD EPYC).", "pydefect, finite-size charge corrections, 12 runs: 2 to 3 s each on 4 vCPUs, summing to 28 s.", "Its runs, timed or not, include those on the perfect crystal, and the semilocal search for the defect's structures."]}}